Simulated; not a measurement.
{"formula": "Li2ZrGeSe4", "space_group": "P2/m", "property": "band gap", "method": {"name": "HSE06, without phonons or spin–orbit coupling, but for the values that name the coupling", "program": "dft", "known_error": "In our tests on 27 semiconductors to which it gave under 1 eV, HSE06 missed the measured gap by 0.2 eV on average."}, "notes": ["The change that spin–orbit coupling makes to the gap is from HSE06 made self-consistent with it.", "Coordinates of k are in the reciprocal axes of the conventional cell."], "values": {"band_gap_eV": 0.4, "gap_type": "indirect", "valence_top_at": "zone-boundary point k = (0, 0.5, 0)", "conduction_bottom_at": "Γ", "least_direct_gap_eV": 0.72, "least_direct_gap_at": "zone-boundary point k = (0.5, 0, −0.5)", "band_gap_with_spin_orbit_eV": 0.4, "least_direct_gap_with_spin_orbit_eV": 0.71}, "structure": {"cell": {"a": 6.702, "b": 3.897, "c": 6.858, "beta": 108.95}, "sites": [["Li", "1a", 0, 0, 0], ["Li", "1f", 0, 0.5, 0.5], ["Zr", "1e", 0.5, 0.5, 0], ["Ge", "1g", 0.5, 0, 0.5], ["Se", "2m", 0.2594, 0, 0.7577], ["Se", "2n", 0.2575, 0.5, 0.2426]], "relaxed_in": "r²SCAN", "starting_structure": "a calculated one from the Alexandria database"}, "ground_state": {"method": "r²SCAN", "program": "dft", "energy_above_hull_meV_per_atom": 40, "band_gap_eV": 0.1, "magnetic_order": "none"}, "run_times": {"this_property": ["HSE06 single point with band energies, 4 runs (8 atoms): from 10 s (54 k-points, bands at 5 k-points) to 65 s (96 k-points, bands at 1 k-point) on 16 vCPUs, summing to 1.7 min.", "r²SCAN+SOC single point with band energies (8 atoms, 80 k-points, with a search for the band edges over many further k-points): 19 s on 16 vCPUs (AMD EPYC).", "HSE06+SOC single point with band energies, 2 runs (8 atoms, 54 k-points): 2.4 min (bands at 2 k-points) and 2.8 min (bands at 5 k-points) on 16 vCPUs (Intel Xeon).", "Together these used 1.9 vCPU-hours."]}}